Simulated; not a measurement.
{"formula": "LiAg2In", "space_group": "Fm-3m", "property": "Seebeck coefficient against doping and temperature", "of": {"carriers": "holes"}, "method": {"name": "Boltzmann equation at a constant relaxation time, on r²SCAN's bands with spin–orbit coupling", "program": "The DFT code and BoltzTraP2 26.3.1", "known_error": "In our tests on six undoped semimetals at 300 K, it had the wrong sign in four, and missed the measured coefficients by 9 to 177 μV/K. In later tests with the DFT code on ScAs and WSi₂, whose bands overlap by over 1 eV, it had the right signs, and missed their small coefficients by up to 7 μV/K. Our only test on a doped crystal whose bands overlap by over 0.1 eV in r²SCAN was Cu₃SbSe₄, which is really a semiconductor, and there it missed measured coefficients by up to 340 μV/K."}, "notes": ["Each mass is that of one parabolic band with as many holes and the same conductivity or Seebeck coefficient. Those are of the holes alone, and count the undoped crystal's own among them. The Seebeck mass is null where no such band was found.", "While one sign of carrier conducts, the coefficient depends on how the relaxation time changes with energy, and not on its length. The second set of values has scattering in proportion to the density of states, which in doped crystals missed measurements by more, nearly always falling short, and sometimes had the wrong sign. Among undoped semimetals it had the measured sign in CoSi, NbP, NbAs, TaAs and ScAs, but on r²SCAN's bands not in Fe₂VAl.", "Doping only moves the Fermi level in the static crystal's bands, which is crude at 10²¹ per cm³. Phonon drag and polarons are left out, and whether the crystal can be so doped or so heated isn't calculated."], "caution": "Some of these results are doubtful; see the notes after them.", "structure": {"cell": {"a": 6.571}, "sites": [["Li", "4a", 0, 0, 0], ["Ag", "8c", 0.25, 0.25, 0.25], ["In", "4b", 0.5, 0.5, 0.5]], "relaxed_in": "r²SCAN", "starting_structure": "a measured one from the Crystallography Open Database"}, "values": {"net_doping_per_cm3": [1e+18, 1e+19, 1e+20, 1e+21], "seebeck_coefficient_microvolt_per_K": {"300 K": [0, 0, 0, 0], "600 K": [0, 0, 0, 0], "900 K": [1, 1, 1, 0]}, "seebeck_coefficient_with_scattering_by_density_of_states_microvolt_per_K": {"300 K": [-1, -1, -1, -1], "600 K": [-3, -3, -3, -3], "900 K": [-4, -4, -4, -4]}, "conductivity_over_relaxation_time_1e18_per_ohm_m_s": {"300 K": [1400, 1400, 1400, 1400], "600 K": [1400, 1400, 1400, 1400], "900 K": [1400, 1400, 1400, 1400]}, "undoped_seebeck_coefficient_microvolt_per_K": {"300 K": 0, "600 K": 0, "900 K": 1}, "undoped_seebeck_coefficient_with_scattering_by_density_of_states_microvolt_per_K": {"300 K": -1, "600 K": -3, "900 K": -4}, "undoped_conductivity_over_relaxation_time_1e18_per_ohm_m_s": {"300 K": 1400, "600 K": 1400, "900 K": 1400}, "undoped_carriers_of_each_sign_per_cm3": {"300 K": 1.1e+22, "600 K": 1.1e+22, "900 K": 1.1e+22}, "fermi_level_below_the_valence_band_top_eV": {"300 K": [3.81, 3.81, 3.81, 3.87], "600 K": [3.81, 3.81, 3.81, 3.87], "900 K": [3.81, 3.81, 3.81, 3.87]}, "conductivity_mass_in_electron_masses": {"300 K": [0.35, 0.35, 0.35, 0.36], "600 K": [0.35, 0.35, 0.35, 0.36], "900 K": [0.35, 0.35, 0.35, 0.36]}, "seebeck_mass_in_electron_masses": {"300 K": [null, null, null, null], "600 K": [null, null, null, null], "900 K": [0.25, 0.25, 0.25, null]}, "highest_power_factor_over_relaxation_time_1e10_W_per_m_K2_s": {"300 K": 0.0059, "600 K": 0.022, "900 K": 0.051}, "doping_at_that_power_factor_per_cm3": {"300 K": 6e+20, "600 K": 1e+17, "900 K": 1e+17}, "seebeck_coefficient_at_that_power_factor_microvolt_per_K": {"300 K": 0, "600 K": 0, "900 K": 1}, "overlap_of_these_bands_eV": 5.75}, "ground_state": {"method": "r²SCAN", "program": "dft", "energy_above_hull_meV_per_atom": 0, "magnetic_order": "none"}, "notes_on_the_results": {"notes": ["The undoped crystal's own electrons and holes change the coefficient by 10 μV/K or more up to 10²¹ per cm³ at 300 K, up to 10²¹ at 600 K and up to 10²¹ at 900 K, and the second set's often at heavier doping and lower temperature too. Those values hang on the overlap, and on giving electrons and holes the same relaxation time. r²SCAN can close a real gap.", "The bands have an overlap of 5.75 eV, against an overlap of 5.65 eV without spin–orbit coupling. A narrow gap or an overlap can change much with the method, and these results with it.", "Within 0.3 eV of their top, the valence bands have maxima at Γ (one valley).", "BoltzTraP2 interpolated the bands from 650 k-points that symmetry leaves distinct, and misses further points in and around the overlap by about 9 meV.", "If the real crystal has a gap, even HSE06 may leave it too narrow or closed, since the structure was relaxed without one, which can move the bonds that set it.", "The undoped values hang on the overlap, and the coefficient above all on the assumption that electrons and holes have the same relaxation time. At 900 K the two sets disagree even in its sign, so the bands alone don't settle it.", "The highest power factor is sought among the dopings of 10¹⁷ to 10²¹ per cm³ that give the coefficient the carriers' own sign, and leave the Fermi level within 0.5 eV of the overlap. At 600 and 900 K it is still rising at one of those limits. At 300, 600 and 900 K its coefficient is under 100 μV/K in size, so the carriers' own conduction of heat would leave a poor thermoelectric."]}, "run_times": {"this_property": ["r²SCAN+SOC single point with band energies (4 atoms, 9×9×9 k-mesh, bands at 29 k-points): 13 s on 4 vCPUs (AMD EPYC).", "r²SCAN+SOC single point with band energies, 3 runs (4 atoms, 9×9×9 k-mesh): from 8 s (bands at 140 k-points) to 15 s (bands at 249 k-points) on 16 vCPUs (AMD EPYC), summing to 36 s.", "BoltzTraP2, band interpolation and Boltzmann transport (4 atoms, 7 bands, 650 irreducible k-points): 30 s on 4 vCPUs (Intel Xeon).", "BoltzTraP2, band interpolation and search for valleys (4 atoms, 7 bands, 650 irreducible k-points): 27 s on 4 vCPUs (Intel Xeon).", "Together these used 14 vCPU-minutes."]}}